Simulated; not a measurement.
{"formula": "CoSb2", "space_group": "P2_1/c", "property": "relaxed structure and formation energy", "method": {"name": "r²SCAN", "program": "dft", "known_error": "On compounds other than oxides and halides in our tests, it missed measured formation enthalpies by 0.06 eV per atom and volumes by 1.6% on average. Its competing phases and elements may have used one too. Put on one zero, their energies agreed within 0.13 meV per atom in nine of ten, but about one magnetic run in fifty ended in another state."}, "notes": ["A learned potential took the relaxation's first steps, and DFT finished it. No distortion of lower symmetry was looked for, except any that an order of spins or orbitals brings, so the crystal may be unstable against one.", "The values with spin–orbit coupling rest on a further run, with no atom moved. All the others leave it out.", "The hull is built from a list of measured and predicted phases of these elements, in the same method. Most of those were relaxed by a learned potential and then loosely by DFT, which in a few left the potential's cell as it was.", "In our tests the cohesive energies of 22 transition metals missed by 0.4 eV per atom on average, and a compound carries its elements' errors in proportion.", "The states at the Fermi level are averaged over about 0.1 eV.", "A label such as Sb1 counts that element's sites, in the structure's order.", "r²SCAN puts the magnetic metals Cr, Fe and Co too low in energy beside many of their compounds, so one that has been made can seem unstable, most of all where that element is among its competing phases. In our tests, the formation energies of CoSb, Co₂P, Zr₂Co, HfCo₂, FeGe, FeSi and Cr₃Si lay about 0.1 to 0.2 eV per atom above measured ones, but those of Pt's alloys with Cr or Fe (CrPt₃, FePt, FePt₃ and Fe₃Pt) lay about as far below."], "values": {"formation_energy_eV_per_atom": -0.091, "energy_above_hull_meV_per_atom": 36, "cohesive_energy_eV_per_atom": 3.36, "band_gap_eV": 0.0, "states_at_fermi_level_per_eV_per_atom": 0.11, "unenhanced_sommerfeld_coefficient_mJ_per_K2_per_mol_of_atoms": 0.26, "density_g_per_cm3": 8.34, "volume_Å3_per_atom": 20.07, "magnetic_order": "none", "formation_energy_with_spin_orbit_eV_per_atom": -0.088, "band_gap_with_spin_orbit_eV": 0.0, "states_at_fermi_level_with_spin_orbit_per_eV_per_atom": 0.1, "dimensions_of_bonding": 3, "is_polar": false, "nearest_neighbours_Å": {"Co–Sb": 2.5}, "neighbours": {"Co": "6 Sb at 2.50 to 2.59 Å and 1 Co at 3.07 Å", "Sb1": "3 Co (1 at 2.50, 1 at 2.51 and 1 at 2.52 Å) and 1 Sb at 2.88 Å", "Sb2": "3 Co (2 at 2.58 and 1 at 2.59 Å) and 1 Sb at 2.88 Å"}, "lowest_mixture_of_other_formulas": [{"formula": "CoSb3", "space_group": "Im-3", "share_of_atoms": 0.889, "formation_energy_eV_per_atom": -0.142, "structure_is_from": "the Materials Project"}, {"formula": "Co", "share_of_atoms": 0.111}], "energy_above_that_mixture_meV_per_atom": 36}, "measured": ["Measurements find no magnetic order (diamagnetic; quoted by Tan et al., Chemistry of Materials, 2018).", "Measured: band gap 0.17 eV (thermal gap).", "Measured: density 8.34 g/cm³ (300 K).", "Measured: density 8.37 g/cm³ (arsenopyrite, 298 K).", "Measured: formation enthalpy -54 kJ/mol, or -0.187 eV/atom (298 K).", "Measured: formation enthalpy -54 kJ/mol (298 K).", "Measured: formation enthalpy -13 kcal/mol (single crystal, 298 K)."], "structure": {"cell": {"a": 6.491, "b": 6.38, "c": 6.527, "beta": 116.97}, "sites": [["Co", "4e", 0.2307, 0, 0.2195], ["Sb", "4e", 0.1514, 0.6429, 0.3344], ["Sb", "4e", 0.3526, 0.1393, 0.6313]], "relaxed_in": "r²SCAN", "before_relaxation": {"source": "a calculated one from the Materials Project", "space_group": "P2_1/c", "cell": {"a": 6.485, "b": 6.377, "c": 6.523, "beta": 116.93}, "sites": [["Co", "4e", 0.2308, 0, 0.2197], ["Sb", "4e", 0.1513, 0.6432, 0.3347], ["Sb", "4e", 0.3528, 0.1398, 0.6312]]}}, "notes_on_the_results": {"notes": ["The formation energy is relative to ferromagnetic fcc Co (lower in r²SCAN than its usual form) and rhombohedral Sb.", "Another structure of this formula, one from the Materials Project in space group Pnnm, lies 10 meV per atom above the crystal.", "The relaxed crystal is itself among the listed phases, one from the Materials Project, and the Materials Project or the COD lists a sample in its space group.", "No lower state came from starting with parallel or opposed spins.", "It has no gap, as the valence and conduction bands overlap, by at least 0.23 eV.", "With spin–orbit coupling it has no gap, as the valence and conduction bands overlap by at least 0.21 eV. Without it there is none, as they overlap by at least 0.23 eV. The two overlaps come from different k-points, so a change in them needn't all be the coupling's."]}, "run_times": {"relaxation_and_ground_state": ["r²SCAN single point, 11 runs: from 12 s (12 atoms, 150 k-points, light settings) to 80 s (12 atoms, 150 k-points, spin-polarised, light settings) on 4 vCPUs, summing to 6.9 min.", "r²SCAN relaxation, 2 runs (12 atoms): 42 s (180 k-points, 4 steps) and 46 s (96 k-points, 6 steps) on 4 vCPUs (Intel Xeon Platinum 8488C).", "r²SCAN single point with band energies, 3 runs (12 atoms, 180 k-points): from 19 s (bands at 35 k-points) to 68 s (bands at 272 k-points) on 4 vCPUs, summing to 1.8 min.", "r²SCAN single point with density of states (12 atoms, 96 k-points, 768-point k-mesh for the density of states): 26 s on 4 vCPUs (AMD EPYC 9R45).", "r²SCAN+SOC single point with density of states (12 atoms, 96 k-points, 768-point k-mesh for the density of states): 40 s on 16 vCPUs (AMD EPYC).", "r²SCAN+SOC single point with band energies (12 atoms, 96 k-points, bands at 15 k-points): 19 s on 16 vCPUs (Intel Xeon).", "Together these used 58 vCPU-minutes."]}}